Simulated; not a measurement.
{"formula": "ScZn3", "space_group": "Cmcm", "property": "orbital make-up of the electronic states", "method": {"name": "r²SCAN, with Löwdin's projections of the states", "program": "our DFT code", "known_error": "In our tests on 61 crystals, our DFT code and VASP agreed within 0.05 eV on a centre and 1 point on a share nine times in ten, but another choice of orbitals often changes a share by 10 to 60% of itself, and typically moves a centre by 0.1 eV, or by 0.3 for an early metal's d and 0.7 for a metal's p."}, "notes": ["Our DFT code projects the states on free atoms' orbitals, made orthogonal by Löwdin's method, and our own script averages over energy, so counts and shares are approximate.", "A shell's centre is the mean energy of the middle 80% of its filled states, over all its element's atoms, and its marks are the means around their 10% and 90% points. Its count includes its share of the bonds, so a formally empty shell has one too.", "In our tests against measurement (in arXiv:1505.05245 and arXiv:2007.11150), r²SCAN put the d states of Zn and Cd 1.6 to 3.2 eV too high.", "Energies are from the Fermi level, and states are counted down to −17 eV. A shell may have gaps between its marks, so its centre is a mean and needn't be a level. Weight in a distant band can pull a mark far out, and the centre too.", "Densities of states are of both spins, and are converged to about 5%, except beside narrow peaks and in dips. Those at the Fermi level are averaged over about 0.1 eV, so beside a steep edge they take in its tail.", "The rest of the states lies in shells that aren't named, such as most elements' outer s, or in no orbital, as between the atoms. Most metals' empty p shells aren't projected on, so their neighbours' counts and shares take in part of that weight.", "The d shell of Sc is wide enough to take in part of the neighbours' states, so its weight in the filled states and at the Fermi level can be too high."], "caution": "The crystal's structure or ground state is in some doubt; see the notes after the results.", "values": {"filled_shells": {"Sc 3d": {"electrons_per_atom": 2.4, "centre_eV": -1.62, "lower_mark_eV": -5.3, "upper_mark_eV": -0.2}, "Zn 3d": {"electrons_per_atom": 10.0, "centre_eV": -7.48, "lower_mark_eV": -8.0, "upper_mark_eV": -7.0}}, "states_at_the_fermi_level_per_eV_per_atom": 0.41, "mean_states_per_eV_per_atom_in_ranges_from_the_fermi_level": {"−1.5 to 0 eV": 0.47, "−0.3 to 0 eV": 0.5, "0 to 0.3 eV": 0.4, "0 to 1.5 eV": 0.43}, "shares_at_the_fermi_level_percent": {"Sc 3d": 60, "Zn 3d": 2, "the rest": 38}, "states_at_the_fermi_level_per_eV_per_atom_of_its_element": {"Sc 3d": 0.99, "Zn 3d": 0.01}}, "structure": {"cell": {"a": 6.256, "b": 9.678, "c": 4.269}, "sites": [["Sc", "4c", 0, 0.1398, 0.25], ["Zn", "4c", 0, 0.6705, 0.25], ["Zn", "8g", 0.2105, 0.4095, 0.25]], "relaxed_in": "r²SCAN", "starting_structure": "a calculated one from the Open Quantum Materials Database"}, "ground_state": {"method": "r²SCAN", "program": "our DFT code", "energy_above_hull_meV_per_atom": 28, "magnetic_order": "none"}, "notes_on_the_results": {"notes": ["Within 1.5 eV of the Fermi level the density of states, per eV and atom and averaged over about 0.1 eV, is highest (0.57) at −0.80 eV. Within 1.5 eV of the Fermi level it is lowest (0.36) at +0.65 eV.", "The remaining notes are on the crystal's structure and ground state.", "The crystal lies 28 meV per atom above another structure of this formula, one built by analogy with a form of LuZn₃, in space group Pnma."]}, "run_times": {"this_property": ["Our DFT code, r²SCAN single point with density of states (8 atoms, 392 k-points, 2,535-point k-mesh for the density of states): 16 s on 16 vCPUs (AMD EPYC)."]}}